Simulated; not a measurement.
{"formula": "BiSbO4", "space_group": "C2/c", "property": "the optical frequencies, with the atoms that move in each", "method": {"name": "lattice dynamics at Γ, starting from the crystal as relaxed in vdW-DF-cx", "program": "VASP 6.6.1", "run_in": "vdW-DF-cx", "as_run": ["VASP calculated the vibrations at Γ from displacements in vdW-DF-cx, for the relaxed crystal."], "in_general": "The harmonic frequencies at the zone centre of the primitive cell are calculated in the ground state's own method and magnetic order, for a metal or an insulator. They leave out the longitudinal shift, anharmonicity and the rest of the zone, so they can't show that a crystal is stable. Against 15 or more crystals' measurements, r²SCAN's and HSE06's highest frequency was typically 2 or 3% off, more if soft. Our DFT code gives the force constants, or VASP the forces on displaced atoms, from which our own scripts take them. The scripts impose the crystal's symmetry and the acoustic sum rule, and find the modes."}, "notes": ["VASP calculated the vibrations at Γ from displacements in vdW-DF-cx, for the relaxed crystal."], "values": {"lowest_optical_vibration_at_Γ_in_cm⁻¹": 55, "highest_vibration_at_Γ_without_the_longitudinal_shift_in_cm⁻¹": 723}, "structure": {"cell": {"a": 12.022, "b": 4.949, "c": 5.475, "beta": 106.5}, "sites": [["Bi", "4e", 0, 0.2467, 0.25], ["Sb", "4c", 0.25, 0.25, 0], ["O", "8f", 0.0951, 0.0947, 0.9633], ["O", "8f", 0.1844, 0.4447, 0.6647]], "relaxed_in": "vdW-DF-cx", "starting_structure": "a measured one from the Crystallography Open Database"}, "notes_on_the_results": {"notes": ["Optical vibrations at Γ in cm⁻¹, each with the element that has the largest share of its kinetic energy: 55 (99% Bi), 73 (44% Bi), 117 (47% Sb), 136 (99% Bi), 138 (78% Bi), 148 (46% O), 162 (80% O), 179 (67% O), 199 (83% Sb), 208 (99% O), 235 (82% O), 247 (72% O), 248 (99% O), 259 (85% Sb), 267 (69% Sb), 296 (99% O), 310 (92% O), 366 (89% O), 385 (100% O), 393 (84% O), 409 (100% O), 409 (60% O), 432 (100% O), 460 (100% O), 501 (94% O), 549 (100% O), 582 (100% O), 588 (95% O), 608 (93% O), 634 (94% O), 664 (95% O), 702 (100% O), 723 (100% O). In a polar crystal these are the transverse frequencies.", "Each element's frequency in cm⁻¹, if one of its atoms moved in every primitive cell, all in step, with the other atoms held, as a root mean square over sites and directions: Bi 118, Sb 254 and O 451. The root mean square of all the frequencies at Γ, with the three acoustic ones as zero, is 386 cm⁻¹."]}, "run_times": {"this_calculation": ["VASP, vdW-DF-cx forces in one displaced cell for Γ phonons, 18 runs (12 atoms, 100 k-points): 3.0 to 5.6 min each on 16 vCPUs, summing to 69 min."]}}